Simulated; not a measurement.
{"formula": "C9H13NO3S2", "space_group": "Pmn2_1", "property": "relaxed structure and formation energy", "method": {"name": "r²SCAN+rVV10", "program": "dft", "known_error": "On molecular and organic crystals with hydrogen in our tests, none with a Hubbard U, it put 14 formation energies 0.1 eV per atom below their measured enthalpies, and made volumes 5% too small, on average. Its competing phases and elements may have used any of our builds. Put on one zero, their energies agreed within 0.13 meV per atom in nine of ten, but about one magnetic run in fifty ended in another state."}, "notes": ["The hull is built from a list of measured and predicted phases of these elements, in the same method. Most of those were relaxed by a learned potential and then loosely by DFT, which in a few left the potential's cell as it was.", "The formation energy leaves out zero-point energy, which matters with so much hydrogen.", "The cohesive energy is relative to free atoms, and not to free molecules.", "An organic compound can lie far above the hull and still keep, since its bonds change only over high barriers.", "The groups are judged by their atoms' distances, and leave out bonds to metals.", "A label such as C1 counts that element's sites, in the structure's order.", "The formation energy is relative to graphite, H₂ molecules, O₂ molecules, N₂ molecules and orthorhombic S₈.", "Our list of phases has no other structure of this formula, so none was compared.", "In a crystal of molecules, the gap in r²SCAN+rVV10 was typically 35 to 45% narrower than by G₀W₀ in our tests."], "values": {"formation_energy_eV_per_atom": -0.263, "energy_above_hull_meV_per_atom": 193, "cohesive_energy_eV_per_atom": 4.52, "band_gap_eV": 3.56, "gap_is_direct": true, "least_direct_gap_eV": 3.56, "density_g_per_cm3": 1.6, "volume_Å3_per_atom": 9.17, "magnetic_order": "none", "covalent_groups_of_non_metals_per_formula_unit": {"C9H13NO3S2": 1}, "dimensions_of_bonding": 0, "is_polar": true, "nearest_neighbours_Å": {"C–H": 1.08, "C–C": 1.39, "O–S": 1.46, "C–N": 1.49, "C–S": 1.77}, "neighbours": {"C1": "2 C at 1.39 Å (119° apart) and 1 S at 1.77 Å", "C2": "2 C at 1.39 Å and 1 N at 1.49 Å", "C3 and C6": "3 H at 1.09 Å and 1 N at 1.50 Å", "C4 and C5": "1 H at 1.08 Å and 2 C at 1.39 Å (C–C–C 119 to 121°)", "H1, H2, H3, H4, H5, H6 and H7": "1 C at 1.08 to 1.09 Å", "O1 and O2": "1 S at 1.46 Å", "N": "4 C (1 at 1.49 and 3 at 1.50 Å)", "S1": "3 O at 1.46 Å and 1 S at 2.14 Å", "S2": "1 C at 1.77 Å and 1 S at 2.14 Å (C–S–S 99°)"}, "lowest_mixture_of_other_formulas": [{"formula": "H2O", "space_group": "R-3", "share_of_atoms": 0.321, "formation_energy_eV_per_atom": -1.067, "structure_is_from": "the Materials Project"}, {"formula": "C", "share_of_atoms": 0.295}, {"formula": "(NH4)2S5", "space_group": "P2_1/c", "share_of_atoms": 0.201, "formation_energy_eV_per_atom": -0.3, "structure_is_from": "the Materials Project"}, {"formula": "CH4", "space_group": "I-43m", "share_of_atoms": 0.134, "formation_energy_eV_per_atom": -0.258, "structure_is_from": "the Materials Project"}, {"formula": "(NH4)2S", "space_group": "Fm-3m", "share_of_atoms": 0.049, "formation_energy_eV_per_atom": -0.377, "structure_is_from": "OQMD"}], "energy_above_that_mixture_meV_per_atom": 193}, "structure": {"cell": {"a": 8.968, "b": 5.531, "c": 10.349}, "sites": [["C", "2a", 0, 0.0573, 0], ["C", "2a", 0, 0.3438, 0.2202], ["C", "2a", 0, 0.7562, 0.3026], ["C", "4b", 0.134, 0.1328, 0.0547], ["C", "4b", 0.1349, 0.2769, 0.1646], ["C", "4b", 0.1347, 0.4453, 0.4222], ["H", "2a", 0, 0.8601, 0.392], ["H", "4b", 0.1006, 0.7909, 0.247], ["H", "4b", 0.1185, 0.5432, 0.5121], ["H", "4b", 0.1405, 0.2525, 0.4415], ["H", "4b", 0.2341, 0.5095, 0.3731], ["H", "4b", 0.2408, 0.33, 0.2058], ["H", "4b", 0.2394, 0.0749, 0.0144], ["O", "2a", 0, 0.9449, 0.602], ["O", "4b", 0.136, 0.2518, 0.7255], ["N", "2a", 0, 0.4936, 0.3401], ["S", "2a", 0, 0.1103, 0.7125], ["S", "2a", 0, 0.8545, 0.8677]], "relaxed_in": "r²SCAN+rVV10", "before_relaxation": {"source": "a measured one from the Crystallography Open Database", "space_group": "Pmn2_1", "cell": {"a": 9.094, "b": 5.681, "c": 10.383}, "sites": [["C", "2a", 0, 0.0623, 0], ["C", "2a", 0, 0.3417, 0.2195], ["C", "2a", 0, 0.7466, 0.3009], ["C", "4b", 0.1317, 0.1341, 0.0552], ["C", "4b", 0.1323, 0.2744, 0.1639], ["C", "4b", 0.133, 0.4446, 0.4208], ["H", "2a", 0, 0.834, 0.3815], ["H", "4b", 0.082, 0.772, 0.2495], ["H", "4b", 0.122, 0.521, 0.4955], ["H", "4b", 0.139, 0.28, 0.4425], ["H", "4b", 0.214, 0.498, 0.3785], ["H", "4b", 0.22, 0.317, 0.2005], ["H", "4b", 0.221, 0.078, 0.0225], ["O", "2a", 0, 0.9529, 0.6046], ["O", "4b", 0.1329, 0.2486, 0.7274], ["N", "2a", 0, 0.49, 0.3386], ["S", "2a", 0, 0.1123, 0.7145], ["S", "2a", 0, 0.8658, 0.867]]}}, "measured": ["Measured at 193 K: a = 9.094 Å, b = 5.681 Å and c = 10.383 Å (Chen et al., Acta Crystallographica C, 2004; COD 2014191). The relaxed volume is 4.3% smaller. In the measured cell, the relaxed fractional coordinates put every atom but H within 0.07 Å of its measured place, and every H within 0.22 Å. A measured place of H is often rough, above all where it was found with X-rays, which hardly see H and put it too near the atom that it is bonded to."], "notes_on_the_results": {"notes": ["DFT reaches this structure both by itself and after a learned potential has taken the relaxation's first steps. No distortion of lower symmetry was looked for, except any that an order of spins or orbitals brings, so the crystal may be unstable against one.", "The strongest bonds, judged by their lengths, form separate C₉H₁₃O₃NS₂ groups, and the shortest contact between those is H–O at 2.22 Å. Between atoms other than H it is C–O at 3.27 Å.", "No moments survive from a start with parallel spins.", "The band gap is direct, at the zone-boundary point k = (0, 0.5, 0). Here k is in the reciprocal axes of the conventional cell."]}, "run_times": {"relaxation_and_ground_state": ["The learned potential PET-MAD, first guess at the structure, which DFT may not use (56 atoms): 21 s on 4 vCPUs (AMD EPYC).", "r²SCAN+rVV10 single point, 2 runs (56 atoms, 24 k-points, spin-polarised): 16 to 18 s each on 16 vCPUs (AMD EPYC).", "r²SCAN+rVV10 relaxation, 4 runs (56 atoms): from 17 s (12 k-points, 9 steps) to 27 s (24 k-points, 11 steps) on 16 vCPUs (AMD EPYC), summing to 81 s.", "r²SCAN+rVV10 single point with band energies, 2 runs (56 atoms, 24 k-points): 10 s (bands at 4 k-points) and 24 s (bands at 59 k-points) on 16 vCPUs (AMD EPYC).", "Together these used 41 vCPU-minutes."]}}